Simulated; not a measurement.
{"material": "MgRh on In₂AsP(001)", "family": "metallic compounds on III–V and II–VI semiconductors", "design": {"semiconductor": "In2AsP", "face": "(001)", "contact": "MgRh"}, "name": "MgRh on In₂AsP(001)", "semiconductor": "In2AsP", "semiconductor_face": "(001)", "contact": "MgRh", "contact_structure": "relaxed from COD 1539836", "contact_space_group": "Pm-3m", "spin": "none, so any magnetic order is left out", "terminating_element": null, "segregated_element": null, "method": "Periodic cells of alternating semiconductor and contact, each with two interfaces and its own orientation of the contact, which takes the strain. The learned potential PET-MAD chose each cell's endings and arrangement. Our DFT code then relaxed all but the semiconductor's middle in r²SCAN (PAW, 480 eV). A barrier joins r²SCAN's Fermi level to the bulk's HSE06 band edges through the electrostatic potential in that middle, with spin–orbit coupling in the valence edge. It and the interface energy are means of the cell's two interfaces. The interface energy is against the bulk semiconductor and the strained contact, whose strain energy is the learned potential's, at the chemical potentials given, which are in the middle of any range that is left free, and against the pure element for any added atoms. That with no reservoir has each cell at the potentials that favour it least, of those that the two crystals allow with the difference between the two mixed elements held as given. A relaxation has settled once its forces are under 0.12 eV/Å and the next step promises under 0.03 eV, or once they are under 0.35 eV/Å and two steps have gained under 0.03 eV.", "check_against_measurements": {"summary": "This method failed its comparison with measurements on such contacts. Against 47 published barriers of cleanly laid contacts on III–V crystals, nearly all pure metals and two on an antimony-covered face, it was 0.30 eV off (root mean square), and 0.19 eV too low on average. The difference between two contacts on one crystal was 0.22 eV off, which is worse than the 0.17 eV of predicting none, though the difference between two semiconductors under one metal did beat that. These compounds, the ordered alloys and interface energies are unchecked. So these values are this method's, and aren't known to be a real contact's.", "properties": {}}, "notes": ["arsenic's chemical potential is against its layers as r²SCAN relaxed them, which lie much further apart than in grey arsenic", "every interface is clean and at 0 K; the search lets the outer 3 to 4 Å of each crystal mix, which for a reactive metal can take up most or all of the contact, as that may be only 11 Å thick", "the search is short and can miss the lowest arrangement, and the barriers have no image lowering or band bending", "the k-mesh is shifted to leave out the zone's centre, so states at a band's very edge aren't sampled; a negative barrier means that the Fermi level lies in the band, and its size is rough", "VASP supplied the band edges' small steps from the k-mesh to the true extrema, and the spin–orbit shift", "the two mixed elements' chemical potentials differ as the energies of formation of InAs and InP do, or as nearly as the contact allows", "In₂AsP is an ordered crystal, which stands for the alloy with equal parts"], "caution": "Some of these results are doubtful; see the notes after them.", "electron_barrier_eV": -0.01, "hole_barrier_eV": 0.76, "hse06_band_gap_eV": 0.75, "interface_energy_J_per_m2": -0.12, "interface_energy_with_no_reservoir_J_per_m2": 0.2, "values_are": "means over the cells", "cells_without_a_result": 0, "barrier_standard_error_eV": 0.11, "barrier_standard_error_is": "from the difference between a cell's two interfaces", "chemical_potentials_against_the_elements_eV": {"In": -0.37, "As": -0.39, "P": -0.37, "Mg": -0.47, "Rh": -0.47}, "cells": [{"contact_face": "(100)", "contact_strains_percent": [-2.8, -2.8], "area_angstrom2": 36.1, "formula": "As10In19Mg15P10Rh17", "electron_barrier_eV": -0.22, "hole_barrier_eV": 0.97, "interface_energy_J_per_m2": -0.29, "rough_electron_barriers_at_the_semiconductors_upper_and_lower_faces_from_the_field_in_its_middle_eV": [0.17, -0.61], "k_mesh": [4, 4, 1], "largest_force_eV_per_angstrom": 0.045, "relaxation_settled": true, "thickest_mixed_layer_angstrom": 1.7, "contact_atoms": 32, "contact_atoms_over_3.6_angstrom_from_the_semiconductors": 15, "structure_from_the_learned_potential": {"lattice_angstrom": [[4.247, 4.248, 0.0], [-4.247, 4.248, 0.0], [2.044, 0.828, 41.424]], "species": ["Rh", "Rh", "Rh", "Rh", "Mg", "Mg", "Mg", "Mg", "Rh", "Rh", "Rh", "Rh", "P", "P", "Mg", "In", "In", "As", "As", "In", "In", "P", "P", "In", "In", "As", "As", "In", "In", "P", "P", "In", "In", "As", "As", "In", "In", "P", "P", "In", "In", "As", "As", "In", "In", "P", "P", "In", "In", "In", "Rh", "Mg", "Mg", "As", "As", "Rh", "Rh", "Rh", "Rh", "Mg", "Mg", "Mg", "Mg", "Rh", "Rh", "Rh", "Rh", "Mg", "Mg", "Mg", "Mg"], "cartesian_positions_angstrom": [[0.075, 3.762, -18.154], [-2.046, 5.884, -18.134], [2.201, 5.888, -18.129], [0.079, 8.01, -18.108], [0.074, 5.864, -16.62], [0.08, 1.66, -16.616], [2.177, 3.762, -16.54], [-2.024, 3.767, -16.532], [0.073, 7.995, -14.843], [2.184, 5.886, -14.773], [-2.032, 5.901, -14.752], [0.079, 3.771, -14.668], [0.07, 1.615, -13.809], [0.087, 5.919, -13.701], [-2.203, 3.747, -13.144], [2.328, 3.758, -13.072], [-0.013, 4.926, -11.258], [-2.453, 4.299, -10.576], [2.411, 4.286, -10.493], [2.09, 2.167, -8.945], [2.162, 6.527, -8.941], [0.0, 6.372, -7.501], [0.0, 2.124, -7.501], [0.0, 0.0, -6.048], [0.0, 4.248, -6.048], [2.124, 4.248, -4.501], [-2.124, 4.248, -4.501], [2.124, 2.124, -2.952], [2.124, 6.372, -2.952], [0.0, 6.372, -1.5], [0.0, 2.124, -1.5], [0.0, 0.0, -0.047], [0.0, 4.248, -0.047], [2.124, 4.248, 1.5], [-2.124, 4.248, 1.5], [2.124, 2.124, 3.048], [2.124, 6.372, 3.048], [0.0, 6.372, 4.501], [0.0, 2.124, 4.501], [0.0, 0.0, 5.954], [0.0, 4.248, 5.954], [2.124, 4.248, 7.501], [-2.124, 4.248, 7.501], [2.122, 2.148, 9.062], [2.117, 6.35, 9.037], [-0.031, 2.114, 10.523], [0.023, 6.36, 10.531], [-3.843, 4.26, 12.032], [-0.415, 4.249, 12.03], [2.124, 2.908, 12.887], [-2.126, 4.696, 14.034], [-0.161, 0.342, 15.155], [0.155, 4.591, 15.156], [-2.125, 2.575, 15.526], [2.12, 2.375, 15.696], [2.121, 4.615, 16.808], [0.024, 6.714, 16.851], [-0.028, 2.467, 16.854], [-2.127, 4.564, 16.913], [0.011, 4.591, 18.533], [-0.017, 0.342, 18.533], [2.122, 2.489, 18.624], [-2.127, 2.444, 18.633], [-0.001, 2.465, 20.134], [-2.127, 4.59, 20.102], [2.121, 4.589, 20.149], [-0.004, 6.714, 20.137], [0.01, 0.344, 21.712], [-2.125, 2.479, 21.712], [2.12, 2.455, 21.712], [-0.015, 4.59, 21.709]]}, "structure_relaxed_in_r2scan": {"lattice_angstrom": [[4.247, 4.248, 0.0], [-4.247, 4.248, 0.0], [2.047, 0.822, 41.462]], "species": ["Rh", "Rh", "Rh", "Rh", "Mg", "Mg", "Mg", "Mg", "Rh", "Rh", "Rh", "Rh", "P", "P", "Mg", "In", "In", "As", "As", "In", "In", "P", "P", "In", "In", "As", "As", "In", "In", "P", "P", "In", "In", "As", "As", "In", "In", "P", "P", "In", "In", "As", "As", "In", "In", "P", "P", "In", "In", "In", "Rh", "Mg", "Mg", "As", "As", "Rh", "Rh", "Rh", "Rh", "Mg", "Mg", "Mg", "Mg", "Rh", "Rh", "Rh", "Rh", "Mg", "Mg", "Mg", "Mg"], "cartesian_positions_angstrom": [[0.07, 3.769, -18.142], [-2.047, 5.885, -18.122], [2.195, 5.894, -18.121], [0.079, 8.012, -18.096], [0.071, 5.874, -16.612], [0.076, 1.66, -16.611], [2.178, 3.766, -16.538], [-2.033, 3.769, -16.52], [0.069, 8.0, -14.803], [2.178, 5.889, -14.763], [-2.037, 5.901, -14.742], [0.071, 3.799, -14.652], [0.063, 1.638, -13.812], [0.084, 5.933, -13.649], [-2.199, 3.74, -13.127], [2.299, 3.748, -13.083], [0.001, 4.918, -11.258], [-2.441, 4.297, -10.563], [2.438, 4.283, -10.499], [2.088, 2.164, -8.959], [2.162, 6.513, -8.953], [0.0, 6.372, -7.501], [0.0, 2.124, -7.501], [0.0, 0.0, -6.048], [0.0, 4.248, -6.048], [2.124, 4.248, -4.501], [-2.124, 4.248, -4.501], [2.124, 2.124, -2.952], [2.124, 6.372, -2.952], [0.0, 6.372, -1.5], [0.0, 2.124, -1.5], [0.0, 0.0, -0.047], [0.0, 4.248, -0.047], [2.124, 4.248, 1.5], [-2.124, 4.248, 1.5], [2.124, 2.124, 3.048], [2.124, 6.372, 3.048], [0.0, 6.372, 4.501], [0.0, 2.124, 4.501], [0.0, 0.0, 5.954], [0.0, 4.248, 5.954], [2.124, 4.248, 7.501], [-2.124, 4.248, 7.501], [2.122, 2.145, 9.058], [2.121, 6.356, 9.041], [-0.02, 2.12, 10.522], [0.015, 6.37, 10.523], [-3.877, 4.266, 12.057], [-0.376, 4.265, 12.056], [2.12, 2.916, 12.916], [-2.126, 4.735, 14.032], [-0.161, 0.34, 15.148], [0.157, 4.586, 15.145], [-2.126, 2.588, 15.518], [2.119, 2.358, 15.745], [2.121, 4.601, 16.785], [0.03, 6.709, 16.829], [-0.036, 2.464, 16.831], [-2.127, 4.548, 16.904], [0.013, 4.586, 18.528], [-0.018, 0.337, 18.528], [2.121, 2.483, 18.628], [-2.127, 2.438, 18.627], [-0.002, 2.462, 20.144], [-2.126, 4.586, 20.104], [2.12, 4.587, 20.159], [-0.004, 6.71, 20.146], [0.01, 0.339, 21.74], [-2.126, 2.478, 21.734], [2.12, 2.451, 21.737], [-0.016, 4.586, 21.734]]}}, {"contact_face": "(110)", "contact_strains_percent": [3.1, -2.8], "area_angstrom2": 54.1, "formula": "As16In27Mg26P15Rh27", "electron_barrier_eV": 0.04, "hole_barrier_eV": 0.71, "interface_energy_J_per_m2": -0.22, "rough_electron_barriers_at_the_semiconductors_upper_and_lower_faces_from_the_field_in_its_middle_eV": [0.22, -0.13], "k_mesh": [6, 4, 1], "largest_force_eV_per_angstrom": 0.095, "relaxation_settled": true, "thickest_mixed_layer_angstrom": 2.6, "contact_atoms": 53, "contact_atoms_over_3.6_angstrom_from_the_semiconductors": 26, "structure_from_the_learned_potential": {"lattice_angstrom": [[4.247, 4.248, 0.0], [-8.495, 4.248, 0.0], [-0.165, 1.421, 42.773]], "species": ["Mg", "Mg", "Mg", "Rh", "Rh", "Mg", "Rh", "Rh", "P", "P", "Rh", "Rh", "Mg", "Mg", "Rh", "Rh", "P", "As", "Mg", "In", "In", "In", "As", "As", "As", "In", "In", "In", "P", "P", "P", "In", "In", "In", "As", "As", "As", "In", "In", "In", "P", "P", "P", "In", "In", "In", "As", "As", "As", "In", "In", "In", "P", "P", "P", "In", "In", "In", "As", "As", "As", "In", "In", "In", "P", "P", "P", "In", "In", "In", "As", "Rh", "Mg", "Mg", "Rh", "Rh", "Mg", "As", "As", "Rh", "Rh", "Rh", "Rh", "Mg", "Mg", "Mg", "Mg", "Mg", "Mg", "Mg", "Mg", "Rh", "Rh", "Rh", "Rh", "Mg", "Mg", "Mg", "Mg", "Rh", "Rh", "Rh", "Rh", "Mg", "Mg", "Mg", "Mg", "Rh", "Rh", "Rh", "Rh"], "cartesian_positions_angstrom": [[-6.127, 4.14, -17.479], [-4.013, 6.242, -17.29], [-0.84, 3.032, -17.13], [-0.267, 0.411, -17.216], [1.867, 2.599, -17.177], [1.246, 5.192, -17.017], [-1.381, 5.711, -17.094], [-3.504, 3.588, -17.008], [1.009, 1.272, -15.562], [-4.942, 2.832, -15.4], [-2.974, 7.42, -15.146], [-5.204, 5.182, -15.06], [2.908, 4.022, -14.846], [-2.187, 4.606, -14.831], [0.376, 3.255, -14.672], [-3.296, 1.976, -14.16], [-4.008, 6.328, -13.375], [-1.057, 2.038, -13.12], [1.81, 1.717, -12.918], [-4.045, 3.779, -12.296], [0.02, 4.608, -12.239], [-4.446, 8.294, -11.724], [-6.257, 4.272, -10.669], [-2.073, 4.312, -10.563], [1.88, 4.173, -10.352], [-2.13, 6.377, -8.973], [-6.376, 6.28, -8.896], [-2.104, 2.186, -8.974], [-4.247, 2.124, -7.501], [-4.247, 6.372, -7.501], [0.0, 2.124, -7.501], [-4.247, 4.248, -6.048], [0.0, 0.0, -6.048], [0.0, 4.248, -6.048], [-6.371, 4.248, -4.501], [2.124, 4.248, -4.501], [-2.124, 4.248, -4.501], [-2.124, 6.372, -2.952], [-6.371, 6.372, -2.952], [-2.124, 2.124, -2.952], [-4.247, 2.124, -1.5], [-4.247, 6.372, -1.5], [0.0, 2.124, -1.5], [-4.247, 4.248, -0.047], [0.0, 0.0, -0.047], [0.0, 4.248, -0.047], [-6.371, 4.248, 1.5], [2.124, 4.248, 1.5], [-2.124, 4.248, 1.5], [-2.124, 6.372, 3.048], [-6.371, 6.372, 3.048], [-2.124, 2.124, 3.048], [-4.247, 2.124, 4.501], [-4.247, 6.372, 4.501], [0.0, 2.124, 4.501], [-4.247, 4.248, 5.954], [0.0, 0.0, 5.954], [0.0, 4.248, 5.954], [-6.371, 4.248, 7.501], [2.124, 4.248, 7.501], [-2.124, 4.248, 7.501], [-2.087, 6.394, 9.011], [-6.382, 6.372, 9.101], [-2.138, 2.1, 9.033], [-0.013, 6.275, 10.502], [-4.156, 6.298, 10.501], [-0.081, 2.188, 10.538], [-8.376, 4.226, 11.848], [-3.703, 4.059, 11.976], [-0.557, 4.299, 12.097], [-6.117, 5.188, 12.821], [-2.162, 3.588, 14.274], [-5.102, 6.787, 14.445], [0.463, 2.867, 14.482], [0.07, 5.491, 14.529], [-7.803, 4.458, 14.547], [-4.813, 3.82, 14.648], [-1.696, 1.105, 14.675], [-2.414, 6.019, 14.868], [1.775, 3.91, 16.533], [-3.661, 5.03, 16.694], [-0.486, 1.821, 16.691], [-1.524, 7.122, 16.82], [-0.926, 4.443, 16.81], [-3.126, 2.401, 16.827], [-6.341, 5.509, 16.81], [-4.13, 7.659, 16.973], [0.619, 2.91, 18.936], [-2.58, 6.048, 19.018], [2.724, 5.004, 18.928], [-4.671, 3.945, 19.045], [-7.328, 4.498, 19.008], [-2.016, 3.402, 19.005], [-5.253, 6.571, 18.97], [0.07, 5.554, 19.014], [-0.983, 4.479, 21.239], [-4.172, 7.661, 21.11], [-3.103, 2.357, 21.224], [-6.284, 5.544, 21.172], [-0.439, 1.827, 21.126], [-3.636, 5.006, 21.211], [1.667, 3.95, 21.125], [-1.512, 7.13, 21.207], [-2.567, 6.042, 23.384], [2.73, 5.022, 23.276], [-4.685, 3.942, 23.412], [0.615, 2.912, 23.325], [-2.051, 3.393, 23.48], [-5.2, 6.636, 23.291], [0.08, 5.558, 23.473], [-7.371, 4.448, 23.277]]}, "structure_relaxed_in_r2scan": {"lattice_angstrom": [[4.247, 4.248, 0.0], [-8.495, 4.248, 0.0], [-0.194, 1.451, 42.783]], "species": ["Mg", "Mg", "Mg", "Rh", "Rh", "Mg", "Rh", "Rh", "P", "P", "Rh", "Rh", "Mg", "Mg", "Rh", "Rh", "P", "As", "Mg", "In", "In", "In", "As", "As", "As", "In", "In", "In", "P", "P", "P", "In", "In", "In", "As", "As", "As", "In", "In", "In", "P", "P", "P", "In", "In", "In", "As", "As", "As", "In", "In", "In", "P", "P", "P", "In", "In", "In", "As", "As", "As", "In", "In", "In", "P", "P", "P", "In", "In", "In", "As", "Rh", "Mg", "Mg", "Rh", "Rh", "Mg", "As", "As", "Rh", "Rh", "Rh", "Rh", "Mg", "Mg", "Mg", "Mg", "Mg", "Mg", "Mg", "Mg", "Rh", "Rh", "Rh", "Rh", "Mg", "Mg", "Mg", "Mg", "Rh", "Rh", "Rh", "Rh", "Mg", "Mg", "Mg", "Mg", "Rh", "Rh", "Rh", "Rh"], "cartesian_positions_angstrom": [[-6.098, 4.135, -17.495], [-3.977, 6.214, -17.287], [-0.802, 3.015, -17.156], [-0.255, 0.392, -17.211], [1.926, 2.585, -17.121], [1.271, 5.176, -17.037], [-1.359, 5.686, -17.119], [-3.477, 3.567, -17.012], [1.049, 1.232, -15.57], [-4.927, 2.787, -15.464], [-2.954, 7.406, -15.149], [-5.092, 5.124, -14.99], [2.914, 4.009, -14.845], [-2.177, 4.612, -14.855], [0.395, 3.217, -14.677], [-3.297, 2.014, -14.188], [-4.013, 6.444, -13.334], [-1.037, 2.039, -13.11], [1.817, 1.686, -12.949], [-4.1, 3.818, -12.358], [0.042, 4.626, -12.285], [-4.477, 8.326, -11.664], [-6.27, 4.276, -10.645], [-2.088, 4.302, -10.607], [1.842, 4.206, -10.317], [-2.134, 6.359, -8.99], [-6.374, 6.286, -8.905], [-2.111, 2.212, -8.969], [-4.247, 2.124, -7.501], [-4.247, 6.372, -7.501], [0.0, 2.124, -7.501], [-4.247, 4.248, -6.048], [0.0, 0.0, -6.048], [0.0, 4.248, -6.048], [-6.371, 4.248, -4.501], [2.124, 4.248, -4.501], [-2.124, 4.248, -4.501], [-2.124, 6.372, -2.952], [-6.371, 6.372, -2.952], [-2.124, 2.124, -2.952], [-4.247, 2.124, -1.5], [-4.247, 6.372, -1.5], [0.0, 2.124, -1.5], [-4.247, 4.248, -0.047], [0.0, 0.0, -0.047], [0.0, 4.248, -0.047], [-6.371, 4.248, 1.5], [2.124, 4.248, 1.5], [-2.124, 4.248, 1.5], [-2.124, 6.372, 3.048], [-6.371, 6.372, 3.048], [-2.124, 2.124, 3.048], [-4.247, 2.124, 4.501], [-4.247, 6.372, 4.501], [0.0, 2.124, 4.501], [-4.247, 4.248, 5.954], [0.0, 0.0, 5.954], [0.0, 4.248, 5.954], [-6.371, 4.248, 7.501], [2.124, 4.248, 7.501], [-2.124, 4.248, 7.501], [-2.104, 6.394, 9.015], [-6.389, 6.366, 9.118], [-2.142, 2.101, 9.04], [-0.025, 6.281, 10.492], [-4.166, 6.278, 10.516], [-0.081, 2.177, 10.553], [-8.408, 4.203, 11.886], [-3.724, 4.051, 11.989], [-0.53, 4.308, 12.107], [-6.15, 5.189, 12.8], [-2.156, 3.573, 14.268], [-5.091, 6.733, 14.476], [0.472, 2.871, 14.48], [0.112, 5.497, 14.501], [-7.836, 4.446, 14.573], [-4.824, 3.808, 14.626], [-1.683, 1.107, 14.7], [-2.355, 5.983, 14.857], [1.79, 3.917, 16.523], [-3.675, 5.063, 16.651], [-0.485, 1.852, 16.691], [-1.523, 7.144, 16.794], [-0.924, 4.461, 16.814], [-3.129, 2.419, 16.827], [-6.354, 5.516, 16.827], [-4.125, 7.682, 17.005], [0.622, 2.923, 18.929], [-2.577, 6.058, 18.99], [2.73, 5.007, 18.923], [-4.666, 3.953, 19.014], [-7.318, 4.519, 19.035], [-2.009, 3.404, 19.022], [-5.255, 6.57, 18.98], [0.074, 5.564, 19.022], [-0.982, 4.484, 21.248], [-4.174, 7.667, 21.101], [-3.106, 2.367, 21.233], [-6.282, 5.556, 21.185], [-0.44, 1.83, 21.126], [-3.633, 5.015, 21.2], [1.664, 3.964, 21.134], [-1.516, 7.142, 21.196], [-2.564, 6.033, 23.386], [2.725, 5.022, 23.299], [-4.686, 3.955, 23.413], [0.62, 2.92, 23.348], [-2.047, 3.384, 23.493], [-5.184, 6.652, 23.28], [0.079, 5.573, 23.473], [-7.381, 4.443, 23.269]]}}, {"contact_face": "(100)", "contact_strains_percent": [2.5, 2.5], "area_angstrom2": 90.2, "formula": "As26In45Mg39P25Rh45", "electron_barrier_eV": -0.04, "hole_barrier_eV": 0.79, "interface_energy_J_per_m2": 0.04, "k_mesh": [4, 4, 1], "largest_force_eV_per_angstrom": 0.069, "relaxation_settled": true, "thickest_mixed_layer_angstrom": 0.5, "contact_atoms": 84, "contact_atoms_over_3.6_angstrom_from_the_semiconductors": 49, "structure_from_the_learned_potential": {"lattice_angstrom": [[-8.495, 4.248, 0.0], [-4.247, -8.496, 0.0], [4.052, -0.325, 41.727]], "species": ["Rh", "Rh", "Rh", "Rh", "Rh", "Rh", "Rh", "Rh", "Rh", "Mg", "Mg", "Mg", "Mg", "Mg", "Mg", "Mg", "Mg", "Mg", "Rh", "Rh", "Rh", "Rh", "Rh", "Rh", "Rh", "Rh", "Rh", "P", "P", "P", "P", "P", "As", "Mg", "In", "In", "In", "In", "In", "As", "As", "As", "As", "As", "In", "In", "In", "In", "In", "P", "P", "P", "P", "P", "In", "In", "In", "In", "In", "As", "As", "As", "As", "As", "In", "In", "In", "In", "In", "P", "P", "P", "P", "P", "In", "In", "In", "In", "In", "As", "As", "As", "As", "As", "In", "In", "In", "In", "In", "P", "P", "P", "P", "P", "In", "In", "In", "In", "In", "As", "As", "As", "As", "As", "In", "In", "In", "In", "In", "P", "P", "P", "P", "P", "In", "In", "In", "In", "Mg", "In", "Mg", "As", "As", "As", "As", "As", "Rh", "Rh", "Rh", "Rh", "Rh", "Rh", "Rh", "Rh", "Rh", "Mg", "Mg", "Mg", "Mg", "Mg", "Mg", "Mg", "Mg", "Mg", "Rh", "Rh", "Rh", "Rh", "Rh", "Rh", "Rh", "Rh", "Rh", "Mg", "Mg", "Mg", "Mg", "Mg", "Mg", "Mg", "Mg", "Mg", "Rh", "Rh", "Rh", "Rh", "Rh", "Rh", "Rh", "Rh", "Rh", "Mg", "Mg", "Mg", "Mg", "Mg", "Mg", "Mg", "Mg", "Mg"], "cartesian_positions_angstrom": [[-5.929, -0.681, -17.876], [-1.697, 0.742, -17.862], [-7.345, 3.571, -17.855], [-3.117, -2.088, -17.846], [-7.345, -3.528, -17.846], [-4.502, 2.147, -17.842], [-8.761, 0.727, -17.848], [-4.532, -4.92, -17.834], [-10.174, -2.123, -17.82], [-3.834, -7.048, -16.437], [-8.035, -1.398, -16.437], [-0.995, -1.394, -16.445], [-6.617, 1.446, -16.439], [-5.224, -2.784, -16.411], [-2.402, -4.218, -16.384], [-3.822, 0.054, -16.37], [-6.651, -5.64, -16.366], [-9.449, -4.286, -16.341], [-10.154, -2.306, -14.674], [-1.542, 0.756, -14.616], [-7.542, 3.538, -14.605], [-8.526, 0.784, -14.612], [-6.049, -0.697, -14.563], [-4.684, -4.962, -14.512], [-3.212, -1.797, -14.59], [-7.181, -3.386, -14.515], [-4.521, 1.938, -14.538], [-1.115, -1.548, -13.758], [-8.229, -1.44, -13.751], [-3.709, -6.92, -13.73], [-5.092, -2.723, -13.689], [-6.581, 1.584, -13.687], [-6.756, -5.728, -13.458], [-2.312, -4.206, -13.366], [-9.36, -4.28, -12.971], [-3.99, 0.003, -12.66], [-0.097, -0.039, -11.776], [-8.145, 0.138, -11.737], [-4.72, -4.213, -11.61], [-2.156, -4.212, -10.597], [-10.524, -4.314, -10.562], [-2.327, 0.077, -10.497], [-5.942, -0.046, -10.478], [-6.947, -4.231, -10.415], [-6.329, 2.066, -8.952], [-10.6, -2.148, -8.992], [-6.392, -6.292, -8.925], [-6.364, -2.153, -8.935], [-2.146, -2.067, -8.963], [-8.495, -6.372, -7.501], [-8.495, -2.124, -7.501], [-4.247, -6.372, -7.501], [-4.247, -2.124, -7.501], [-8.495, 2.124, -7.501], [-8.495, -4.248, -6.048], [-8.495, 0.0, -6.048], [-4.247, -4.248, -6.048], [-4.247, 0.0, -6.048], [0.0, 0.0, -6.048], [-10.618, -4.248, -4.501], [-10.618, 0.0, -4.501], [-6.371, -4.248, -4.501], [-6.371, 0.0, -4.501], [-2.124, 0.0, -4.501], [-6.371, 2.124, -2.952], [-10.618, -2.124, -2.952], [-6.371, -6.372, -2.952], [-6.371, -2.124, -2.952], [-2.124, -2.124, -2.952], [-8.495, -6.372, -1.5], [-8.495, -2.124, -1.5], [-4.247, -6.372, -1.5], [-4.247, -2.124, -1.5], [-8.495, 2.124, -1.5], [-8.495, -4.248, -0.047], [-8.495, 0.0, -0.047], [-4.247, -4.248, -0.047], [-4.247, 0.0, -0.047], [0.0, 0.0, -0.047], [-10.618, -4.248, 1.5], [-10.618, 0.0, 1.5], [-6.371, -4.248, 1.5], [-6.371, 0.0, 1.5], [-2.124, 0.0, 1.5], [-6.371, 2.124, 3.048], [-10.618, -2.124, 3.048], [-6.371, -6.372, 3.048], [-6.371, -2.124, 3.048], [-2.124, -2.124, 3.048], [-8.495, -6.372, 4.501], [-8.495, -2.124, 4.501], [-4.247, -6.372, 4.501], [-4.247, -2.124, 4.501], [-8.495, 2.124, 4.501], [-8.495, -4.248, 5.954], [-8.495, 0.0, 5.954], [-4.247, -4.248, 5.954], [-4.247, 0.0, 5.954], [0.0, 0.0, 5.954], [-10.618, -4.248, 7.501], [-10.618, 0.0, 7.501], [-6.371, -4.248, 7.501], [-6.371, 0.0, 7.501], [-2.124, 0.0, 7.501], [-6.405, 2.154, 8.989], [-10.633, -2.179, 9.054], [-6.347, -6.369, 9.078], [-6.415, -2.139, 9.072], [-2.041, -2.092, 9.027], [-4.241, -6.82, 10.513], [-8.444, 2.404, 10.507], [-8.618, -6.031, 10.473], [-8.514, -2.293, 10.568], [-4.169, -2.157, 10.544], [-8.485, 0.066, 11.41], [-3.937, -4.588, 11.559], [-4.244, 0.25, 11.563], [-8.245, 3.957, 12.796], [-8.247, -3.057, 13.081], [-9.608, -5.779, 13.061], [-3.978, -1.931, 13.334], [-2.476, 1.068, 13.494], [-10.943, -1.779, 13.53], [-6.791, -0.363, 13.518], [-9.798, 1.184, 13.585], [-5.553, -4.366, 13.631], [-4.683, 0.418, 14.468], [-7.552, 1.751, 14.591], [-10.462, -3.835, 14.625], [-4.7, -6.595, 14.616], [-1.736, -0.941, 14.64], [-7.459, -5.356, 14.663], [-8.984, -0.888, 14.709], [-6.223, -2.363, 14.77], [-3.281, -4.043, 14.704], [-5.421, 2.507, 16.312], [-8.236, 3.954, 16.328], [-8.295, -3.157, 16.327], [-3.993, -1.692, 16.341], [-2.581, 1.112, 16.392], [-6.822, -0.237, 16.415], [-9.652, 1.134, 16.424], [-11.071, -1.76, 16.43], [-5.434, -4.57, 16.447], [-10.374, -3.874, 17.82], [-6.144, -2.41, 17.816], [-4.702, 0.419, 17.826], [-1.873, -0.994, 17.829], [-7.57, -5.268, 17.83], [-3.296, -3.845, 17.833], [-7.531, 1.846, 17.843], [-8.943, -1.01, 17.838], [-4.711, -6.686, 17.852], [-5.431, -4.542, 19.359], [-4.01, -1.719, 19.337], [-2.591, 1.12, 19.363], [-11.073, -1.723, 19.36], [-9.667, 1.116, 19.358], [-8.25, 3.948, 19.358], [-8.252, -3.135, 19.343], [-6.83, -0.298, 19.36], [-5.417, 2.527, 19.358], [-7.544, -5.248, 20.862], [-6.13, -2.424, 20.858], [-4.715, 0.399, 20.856], [-4.71, -6.666, 20.856], [-3.302, -3.841, 20.851], [-1.887, -1.01, 20.854], [-10.369, -3.841, 20.855], [-8.951, -1.009, 20.856], [-7.542, 1.818, 20.858], [-5.417, -4.547, 22.367], [-4.011, -1.725, 22.351], [-2.587, 1.123, 22.346], [-11.079, -1.712, 22.352], [-9.671, 1.112, 22.348], [-8.251, 3.95, 22.349], [-8.249, -3.122, 22.355], [-6.836, -0.308, 22.375], [-5.421, 2.529, 22.351]]}, "structure_relaxed_in_r2scan": {"lattice_angstrom": [[-8.495, 4.248, 0.0], [-4.247, -8.496, 0.0], [4.042, -0.335, 41.758]], "species": ["Rh", "Rh", "Rh", "Rh", "Rh", "Rh", "Rh", "Rh", "Rh", "Mg", "Mg", "Mg", "Mg", "Mg", "Mg", "Mg", "Mg", "Mg", "Rh", "Rh", "Rh", "Rh", "Rh", "Rh", "Rh", "Rh", "Rh", "P", "P", "P", "P", "P", "As", "Mg", "In", "In", "In", "In", "In", "As", "As", "As", "As", "As", "In", "In", "In", "In", "In", "P", "P", "P", "P", "P", "In", "In", "In", "In", "In", "As", "As", "As", "As", "As", "In", "In", "In", "In", "In", "P", "P", "P", "P", "P", "In", "In", "In", "In", "In", "As", "As", "As", "As", "As", "In", "In", "In", "In", "In", "P", "P", "P", "P", "P", "In", "In", "In", "In", "In", "As", "As", "As", "As", "As", "In", "In", "In", "In", "In", "P", "P", "P", "P", "P", "In", "In", "In", "In", "Mg", "In", "Mg", "As", "As", "As", "As", "As", "Rh", "Rh", "Rh", "Rh", "Rh", "Rh", "Rh", "Rh", "Rh", "Mg", "Mg", "Mg", "Mg", "Mg", "Mg", "Mg", "Mg", "Mg", "Rh", "Rh", "Rh", "Rh", "Rh", "Rh", "Rh", "Rh", "Rh", "Mg", "Mg", "Mg", "Mg", "Mg", "Mg", "Mg", "Mg", "Mg", "Rh", "Rh", "Rh", "Rh", "Rh", "Rh", "Rh", "Rh", "Rh", "Mg", "Mg", "Mg", "Mg", "Mg", "Mg", "Mg", "Mg", "Mg"], "cartesian_positions_angstrom": [[-5.912, -0.676, -17.91], [-1.682, 0.745, -17.88], [-7.32, 3.579, -17.853], [-3.106, -2.096, -17.872], [-7.358, -3.534, -17.847], [-4.487, 2.145, -17.88], [-8.749, 0.737, -17.85], [-4.525, -4.921, -17.836], [-10.152, -2.142, -17.82], [-3.816, -7.036, -16.43], [-8.03, -1.379, -16.442], [-0.988, -1.392, -16.439], [-6.584, 1.448, -16.436], [-5.218, -2.781, -16.418], [-2.393, -4.216, -16.364], [-3.804, 0.032, -16.417], [-6.659, -5.643, -16.364], [-9.433, -4.325, -16.305], [-10.129, -2.36, -14.665], [-1.521, 0.786, -14.661], [-7.551, 3.592, -14.609], [-8.494, 0.838, -14.597], [-6.073, -0.708, -14.608], [-4.666, -4.906, -14.551], [-3.236, -1.754, -14.583], [-7.171, -3.323, -14.541], [-4.433, 1.734, -14.521], [-1.125, -1.496, -13.809], [-8.242, -1.394, -13.837], [-3.71, -6.896, -13.787], [-5.109, -2.686, -13.732], [-6.528, 1.646, -13.778], [-6.786, -5.681, -13.564], [-2.305, -4.164, -13.372], [-9.346, -4.346, -13.043], [-4.068, -0.071, -12.559], [-0.094, -0.031, -11.816], [-8.174, 0.192, -11.8], [-4.754, -4.378, -11.717], [-2.184, -4.22, -10.608], [-10.514, -4.32, -10.597], [-2.313, 0.076, -10.488], [-6.003, -0.054, -10.47], [-6.945, -4.239, -10.423], [-6.333, 2.083, -8.96], [-10.601, -2.157, -9.014], [-6.39, -6.287, -8.92], [-6.364, -2.182, -8.935], [-2.145, -2.082, -8.975], [-8.495, -6.372, -7.501], [-8.495, -2.124, -7.501], [-4.247, -6.372, -7.501], [-4.247, -2.124, -7.501], [-8.495, 2.124, -7.501], [-8.495, -4.248, -6.048], [-8.495, 0.0, -6.048], [-4.247, -4.248, -6.048], [-4.247, 0.0, -6.048], [0.0, 0.0, -6.048], [-10.618, -4.248, -4.501], [-10.618, 0.0, -4.501], [-6.371, -4.248, -4.501], [-6.371, 0.0, -4.501], [-2.124, 0.0, -4.501], [-6.371, 2.124, -2.952], [-10.618, -2.124, -2.952], [-6.371, -6.372, -2.952], [-6.371, -2.124, -2.952], [-2.124, -2.124, -2.952], [-8.495, -6.372, -1.5], [-8.495, -2.124, -1.5], [-4.247, -6.372, -1.5], [-4.247, -2.124, -1.5], [-8.495, 2.124, -1.5], [-8.495, -4.248, -0.047], [-8.495, 0.0, -0.047], [-4.247, -4.248, -0.047], [-4.247, 0.0, -0.047], [0.0, 0.0, -0.047], [-10.618, -4.248, 1.5], [-10.618, 0.0, 1.5], [-6.371, -4.248, 1.5], [-6.371, 0.0, 1.5], [-2.124, 0.0, 1.5], [-6.371, 2.124, 3.048], [-10.618, -2.124, 3.048], [-6.371, -6.372, 3.048], [-6.371, -2.124, 3.048], [-2.124, -2.124, 3.048], [-8.495, -6.372, 4.501], [-8.495, -2.124, 4.501], [-4.247, -6.372, 4.501], [-4.247, -2.124, 4.501], [-8.495, 2.124, 4.501], [-8.495, -4.248, 5.954], [-8.495, 0.0, 5.954], [-4.247, -4.248, 5.954], [-4.247, 0.0, 5.954], [0.0, 0.0, 5.954], [-10.618, -4.248, 7.501], [-10.618, 0.0, 7.501], [-6.371, -4.248, 7.501], [-6.371, 0.0, 7.501], [-2.124, 0.0, 7.501], [-6.38, 2.158, 9.012], [-10.629, -2.176, 9.061], [-6.352, -6.369, 9.094], [-6.426, -2.142, 9.08], [-2.049, -2.09, 9.038], [-4.234, -6.799, 10.508], [-8.446, 2.439, 10.502], [-8.586, -6.026, 10.495], [-8.516, -2.278, 10.579], [-4.185, -2.136, 10.538], [-8.467, 0.095, 11.401], [-3.92, -4.567, 11.58], [-4.376, 0.241, 11.592], [-8.259, 3.916, 12.866], [-8.244, -3.074, 13.088], [-9.625, -5.819, 13.123], [-3.962, -1.944, 13.336], [-2.474, 1.054, 13.43], [-10.962, -1.804, 13.562], [-6.803, -0.4, 13.502], [-9.782, 1.17, 13.598], [-5.564, -4.388, 13.621], [-4.686, 0.384, 14.485], [-7.552, 1.717, 14.651], [-10.445, -3.857, 14.648], [-4.721, -6.612, 14.648], [-1.763, -0.945, 14.669], [-7.462, -5.367, 14.682], [-8.99, -0.932, 14.734], [-6.209, -2.384, 14.795], [-3.291, -4.041, 14.73], [-5.415, 2.49, 16.32], [-8.235, 3.937, 16.329], [-8.297, -3.182, 16.326], [-3.989, -1.704, 16.345], [-2.592, 1.094, 16.377], [-6.811, -0.25, 16.409], [-9.654, 1.121, 16.424], [-11.077, -1.777, 16.434], [-5.433, -4.586, 16.44], [-10.372, -3.892, 17.857], [-6.146, -2.424, 17.823], [-4.697, 0.403, 17.854], [-1.873, -1.005, 17.856], [-7.57, -5.28, 17.858], [-3.294, -3.854, 17.854], [-7.524, 1.84, 17.86], [-8.939, -1.032, 17.854], [-4.715, -6.708, 17.875], [-5.433, -4.549, 19.369], [-4.016, -1.73, 19.352], [-2.596, 1.108, 19.379], [-11.07, -1.733, 19.37], [-9.657, 1.104, 19.367], [-8.248, 3.927, 19.378], [-8.242, -3.143, 19.36], [-6.827, -0.313, 19.37], [-5.417, 2.507, 19.38], [-7.545, -5.259, 20.882], [-6.129, -2.431, 20.88], [-4.717, 0.386, 20.884], [-4.71, -6.674, 20.862], [-3.299, -3.852, 20.86], [-1.892, -1.024, 20.872], [-10.36, -3.848, 20.87], [-8.948, -1.014, 20.875], [-7.54, 1.788, 20.884], [-5.417, -4.559, 22.382], [-4.012, -1.738, 22.376], [-2.59, 1.115, 22.367], [-11.074, -1.718, 22.369], [-9.682, 1.094, 22.372], [-8.241, 3.937, 22.352], [-8.245, -3.131, 22.381], [-6.833, -0.333, 22.41], [-5.415, 2.524, 22.378]]}}, {"contact_face": "(100)", "contact_strains_percent": [-2.8, -2.8], "area_angstrom2": 90.2, "formula": "As24In45Mg38P26Rh40", "electron_barrier_eV": 0.18, "hole_barrier_eV": 0.57, "interface_energy_J_per_m2": 0.01, "k_mesh": [4, 4, 1], "largest_force_eV_per_angstrom": 0.091, "relaxation_settled": true, "thickest_mixed_layer_angstrom": 0.8, "contact_atoms": 78, "contact_atoms_over_3.6_angstrom_from_the_semiconductors": 40, "structure_from_the_learned_potential": {"lattice_angstrom": [[-8.495, 4.248, 0.0], [-4.247, -8.496, 0.0], [3.032, 2.912, 40.777]], "species": ["Rh", "Rh", "Rh", "Rh", "Rh", "Rh", "Rh", "Rh", "Rh", "Rh", "Mg", "Mg", "Mg", "Mg", "Mg", "Mg", "Mg", "Mg", "Mg", "Mg", "Rh", "Rh", "Rh", "Rh", "Rh", "Rh", "Rh", "Rh", "Rh", "Rh", "P", "P", "P", "P", "P", "P", "Mg", "In", "In", "In", "In", "In", "As", "As", "As", "As", "As", "In", "In", "In", "In", "In", "P", "P", "P", "P", "P", "In", "In", "In", "In", "In", "As", "As", "As", "As", "As", "In", "In", "In", "In", "In", "P", "P", "P", "P", "P", "In", "In", "In", "In", "In", "As", "As", "As", "As", "As", "In", "In", "In", "In", "In", "P", "P", "P", "P", "P", "In", "In", "In", "In", "In", "As", "As", "As", "As", "As", "In", "In", "In", "In", "In", "P", "P", "P", "P", "P", "In", "In", "In", "In", "In", "As", "Mg", "Mg", "Mg", "Mg", "Mg", "Mg", "Mg", "As", "As", "As", "Rh", "Rh", "Rh", "Rh", "Rh", "Rh", "Rh", "Rh", "Rh", "Rh", "Mg", "Mg", "Mg", "Mg", "Mg", "Mg", "Mg", "Mg", "Mg", "Mg", "Rh", "Rh", "Rh", "Rh", "Rh", "Rh", "Rh", "Rh", "Rh", "Rh", "Mg", "Mg", "Mg", "Mg", "Mg", "Mg", "Mg", "Mg", "Mg", "Mg"], "cartesian_positions_angstrom": [[-8.986, 0.048, -18.175], [-5.596, 2.635, -18.168], [-6.877, -6.306, -18.163], [-3.459, -3.773, -18.165], [-6.031, -0.366, -18.156], [-6.449, -3.346, -18.148], [-9.414, -2.934, -18.16], [-3.884, -6.764, -18.14], [-3.055, -0.79, -18.136], [-8.553, 3.048, -18.132], [-4.356, 0.962, -16.649], [-5.149, -5.06, -16.647], [-1.75, -2.52, -16.638], [-7.737, -1.635, -16.612], [-7.286, 1.352, -16.592], [-10.677, -1.24, -16.59], [-4.761, -2.085, -16.584], [-1.366, 0.505, -16.568], [-8.135, -4.614, -16.552], [-11.086, -4.199, -16.536], [-3.089, -0.769, -14.969], [-6.413, -3.378, -14.855], [-6.092, -0.26, -14.804], [-8.584, 2.977, -14.781], [-3.382, -3.846, -14.754], [-3.91, -6.733, -14.749], [-6.914, -6.284, -14.729], [-9.33, -2.882, -14.699], [-9.006, 0.063, -14.665], [-5.514, 2.614, -14.562], [-5.207, -5.048, -13.84], [-1.912, -2.312, -13.806], [-4.255, 0.807, -13.778], [-7.525, -1.736, -13.723], [-10.682, -1.34, -13.71], [-7.288, 1.436, -13.675], [-1.495, 0.464, -13.097], [-11.298, -4.177, -12.95], [-8.114, -4.51, -12.728], [-4.256, -3.433, -11.891], [-8.384, -0.098, -11.773], [-4.216, -0.589, -11.569], [-10.186, -4.233, -10.614], [-6.432, -4.276, -10.604], [-1.845, -0.001, -10.548], [-2.148, -4.249, -10.475], [-6.334, -0.005, -10.216], [-6.375, 2.263, -8.946], [-10.626, -2.176, -8.995], [-6.382, -6.396, -9.011], [-6.414, -2.251, -8.901], [-2.086, -2.104, -8.958], [-8.495, -6.372, -7.501], [-8.495, -2.124, -7.501], [-4.247, -6.372, -7.501], [-4.247, -2.124, -7.501], [-8.495, 2.124, -7.501], [-8.495, -4.248, -6.048], [-8.495, 0.0, -6.048], [-4.247, -4.248, -6.048], [-4.247, 0.0, -6.048], [0.0, 0.0, -6.048], [-10.618, -4.248, -4.501], [-10.618, 0.0, -4.501], [-6.371, -4.248, -4.501], [-6.371, 0.0, -4.501], [-2.124, 0.0, -4.501], [-6.371, 2.124, -2.952], [-10.618, -2.124, -2.952], [-6.371, -6.372, -2.952], [-6.371, -2.124, -2.952], [-2.124, -2.124, -2.952], [-8.495, -6.372, -1.5], [-8.495, -2.124, -1.5], [-4.247, -6.372, -1.5], [-4.247, -2.124, -1.5], [-8.495, 2.124, -1.5], [-8.495, -4.248, -0.047], [-8.495, 0.0, -0.047], [-4.247, -4.248, -0.047], [-4.247, 0.0, -0.047], [0.0, 0.0, -0.047], [-10.618, -4.248, 1.5], [-10.618, 0.0, 1.5], [-6.371, -4.248, 1.5], [-6.371, 0.0, 1.5], [-2.124, 0.0, 1.5], [-6.371, 2.124, 3.048], [-10.618, -2.124, 3.048], [-6.371, -6.372, 3.048], [-6.371, -2.124, 3.048], [-2.124, -2.124, 3.048], [-8.495, -6.372, 4.501], [-8.495, -2.124, 4.501], [-4.247, -6.372, 4.501], [-4.247, -2.124, 4.501], [-8.495, 2.124, 4.501], [-8.495, -4.248, 5.954], [-8.495, 0.0, 5.954], [-4.247, -4.248, 5.954], [-4.247, 0.0, 5.954], [0.0, 0.0, 5.954], [-10.618, -4.248, 7.501], [-10.618, 0.0, 7.501], [-6.371, -4.248, 7.501], [-6.371, 0.0, 7.501], [-2.124, 0.0, 7.501], [-6.431, 2.114, 9.066], [-10.65, -2.137, 9.004], [-6.349, -6.358, 9.007], [-6.319, -2.114, 9.066], [-2.129, -2.123, 9.055], [-8.513, -2.158, 10.414], [-8.485, -6.356, 10.417], [-4.25, -6.382, 10.512], [-8.547, 2.136, 10.617], [-4.204, -2.147, 10.619], [-8.977, -0.102, 11.904], [-3.77, 0.084, 11.912], [-8.512, -4.256, 11.918], [-3.822, -4.321, 12.037], [-0.427, 0.054, 12.05], [-6.381, -0.004, 13.191], [-10.988, -0.796, 14.533], [-1.78, 0.786, 14.536], [-5.072, -1.77, 14.672], [-7.695, 1.757, 14.673], [-8.51, -4.252, 14.709], [-8.078, -1.325, 14.769], [-4.688, 1.317, 14.769], [-11.503, -3.83, 14.863], [-5.514, -4.67, 14.868], [-2.135, -2.129, 15.019], [-4.26, -6.378, 16.112], [-9.842, -2.538, 16.193], [-7.173, -5.967, 16.194], [-0.432, -0.809, 16.225], [-3.839, -3.45, 16.225], [-6.382, -0.006, 16.233], [-10.26, -5.454, 16.25], [-6.756, -3.054, 16.25], [-3.369, -0.472, 16.264], [-9.398, 0.459, 16.265], [-8.509, -4.253, 17.85], [-5.105, -1.713, 17.869], [-7.661, 1.703, 17.87], [-11.068, -0.87, 17.874], [-5.947, -7.636, 17.875], [-4.691, 1.281, 17.869], [-8.076, -1.289, 17.867], [-11.472, -3.805, 17.952], [-5.542, -4.702, 17.951], [-2.134, -2.129, 17.972], [-5.953, 2.969, 19.46], [-7.249, -5.958, 19.462], [-4.262, -6.377, 19.484], [-9.769, -2.546, 19.463], [-6.384, -0.005, 19.418], [-3.413, -0.416, 19.459], [-8.925, 3.402, 19.477], [-6.816, -2.978, 19.452], [-3.839, -3.414, 19.472], [-9.353, 0.404, 19.462], [-4.691, 1.26, 21.032], [-1.717, 0.846, 21.049], [-11.468, -3.816, 21.049], [-8.508, -4.244, 21.038], [-5.107, -1.697, 21.02], [-2.132, -2.133, 21.04], [-7.656, 1.682, 21.03], [-5.547, -4.677, 21.044], [-11.056, -0.856, 21.051], [-8.078, -1.274, 21.028]]}, "structure_relaxed_in_r2scan": {"lattice_angstrom": [[-8.495, 4.248, 0.0], [-4.247, -8.496, 0.0], [3.03, 2.91, 40.824]], "species": ["Rh", "Rh", "Rh", "Rh", "Rh", "Rh", "Rh", "Rh", "Rh", "Rh", "Mg", "Mg", "Mg", "Mg", "Mg", "Mg", "Mg", "Mg", "Mg", "Mg", "Rh", "Rh", "Rh", "Rh", "Rh", "Rh", "Rh", "Rh", "Rh", "Rh", "P", "P", "P", "P", "P", "P", "Mg", "In", "In", "In", "In", "In", "As", "As", "As", "As", "As", "In", "In", "In", "In", "In", "P", "P", "P", "P", "P", "In", "In", "In", "In", "In", "As", "As", "As", "As", "As", "In", "In", "In", "In", "In", "P", "P", "P", "P", "P", "In", "In", "In", "In", "In", "As", "As", "As", "As", "As", "In", "In", "In", "In", "In", "P", "P", "P", "P", "P", "In", "In", "In", "In", "In", "As", "As", "As", "As", "As", "In", "In", "In", "In", "In", "P", "P", "P", "P", "P", "In", "In", "In", "In", "In", "As", "Mg", "Mg", "Mg", "Mg", "Mg", "Mg", "Mg", "As", "As", "As", "Rh", "Rh", "Rh", "Rh", "Rh", "Rh", "Rh", "Rh", "Rh", "Rh", "Mg", "Mg", "Mg", "Mg", "Mg", "Mg", "Mg", "Mg", "Mg", "Mg", "Rh", "Rh", "Rh", "Rh", "Rh", "Rh", "Rh", "Rh", "Rh", "Rh", "Mg", "Mg", "Mg", "Mg", "Mg", "Mg", "Mg", "Mg", "Mg", "Mg"], "cartesian_positions_angstrom": [[-8.982, 0.046, -18.154], [-5.59, 2.657, -18.159], [-6.875, -6.302, -18.163], [-3.455, -3.764, -18.146], [-6.03, -0.375, -18.148], [-6.446, -3.344, -18.156], [-9.408, -2.941, -18.151], [-3.875, -6.773, -18.132], [-3.057, -0.795, -18.14], [-8.548, 3.061, -18.117], [-4.354, 0.955, -16.65], [-5.148, -5.056, -16.644], [-1.749, -2.512, -16.632], [-7.726, -1.641, -16.598], [-7.276, 1.352, -16.591], [-10.676, -1.243, -16.581], [-4.761, -2.084, -16.568], [-1.373, 0.502, -16.563], [-8.118, -4.609, -16.536], [-11.081, -4.196, -16.521], [-3.09, -0.787, -14.943], [-6.388, -3.347, -14.819], [-6.087, -0.273, -14.793], [-8.585, 2.983, -14.811], [-3.39, -3.846, -14.744], [-3.908, -6.728, -14.764], [-6.914, -6.292, -14.756], [-9.327, -2.879, -14.702], [-9.012, 0.061, -14.705], [-5.524, 2.585, -14.611], [-5.218, -5.064, -13.886], [-1.879, -2.329, -13.817], [-4.259, 0.811, -13.805], [-7.555, -1.714, -13.711], [-10.684, -1.351, -13.687], [-7.295, 1.439, -13.696], [-1.479, 0.462, -13.093], [-11.288, -4.186, -12.966], [-8.137, -4.531, -12.727], [-4.254, -3.385, -11.969], [-8.408, -0.035, -11.783], [-4.232, -0.585, -11.576], [-10.206, -4.232, -10.616], [-6.41, -4.297, -10.637], [-1.848, -0.01, -10.547], [-2.172, -4.249, -10.498], [-6.35, -0.001, -10.216], [-6.371, 2.264, -8.938], [-10.62, -2.162, -8.99], [-6.381, -6.404, -9.009], [-6.414, -2.262, -8.916], [-2.087, -2.119, -8.956], [-8.495, -6.372, -7.501], [-8.495, -2.124, -7.501], [-4.247, -6.372, -7.501], [-4.247, -2.124, -7.501], [-8.495, 2.124, -7.501], [-8.495, -4.248, -6.048], [-8.495, 0.0, -6.048], [-4.247, -4.248, -6.048], [-4.247, 0.0, -6.048], [0.0, 0.0, -6.048], [-10.618, -4.248, -4.501], [-10.618, 0.0, -4.501], [-6.371, -4.248, -4.501], [-6.371, 0.0, -4.501], [-2.124, 0.0, -4.501], [-6.371, 2.124, -2.952], [-10.618, -2.124, -2.952], [-6.371, -6.372, -2.952], [-6.371, -2.124, -2.952], [-2.124, -2.124, -2.952], [-8.495, -6.372, -1.5], [-8.495, -2.124, -1.5], [-4.247, -6.372, -1.5], [-4.247, -2.124, -1.5], [-8.495, 2.124, -1.5], [-8.495, -4.248, -0.047], [-8.495, 0.0, -0.047], [-4.247, -4.248, -0.047], [-4.247, 0.0, -0.047], [0.0, 0.0, -0.047], [-10.618, -4.248, 1.5], [-10.618, 0.0, 1.5], [-6.371, -4.248, 1.5], [-6.371, 0.0, 1.5], [-2.124, 0.0, 1.5], [-6.371, 2.124, 3.048], [-10.618, -2.124, 3.048], [-6.371, -6.372, 3.048], [-6.371, -2.124, 3.048], [-2.124, -2.124, 3.048], [-8.495, -6.372, 4.501], [-8.495, -2.124, 4.501], [-4.247, -6.372, 4.501], [-4.247, -2.124, 4.501], [-8.495, 2.124, 4.501], [-8.495, -4.248, 5.954], [-8.495, 0.0, 5.954], [-4.247, -4.248, 5.954], [-4.247, 0.0, 5.954], [0.0, 0.0, 5.954], [-10.618, -4.248, 7.501], [-10.618, 0.0, 7.501], [-6.371, -4.248, 7.501], [-6.371, 0.0, 7.501], [-2.124, 0.0, 7.501], [-6.418, 2.111, 9.073], [-10.647, -2.14, 9.012], [-6.348, -6.356, 9.014], [-6.325, -2.111, 9.072], [-2.126, -2.123, 9.064], [-8.517, -2.138, 10.42], [-8.475, -6.362, 10.425], [-4.25, -6.372, 10.5], [-8.534, 2.12, 10.605], [-4.212, -2.121, 10.608], [-8.965, -0.096, 11.954], [-3.785, 0.094, 11.962], [-8.503, -4.247, 11.916], [-3.822, -4.296, 12.012], [-0.432, 0.045, 12.011], [-6.383, -0.007, 13.227], [-11.028, -0.797, 14.513], [-1.743, 0.786, 14.512], [-5.056, -1.786, 14.653], [-7.71, 1.776, 14.654], [-8.508, -4.256, 14.688], [-8.098, -1.332, 14.748], [-4.671, 1.319, 14.748], [-11.506, -3.833, 14.891], [-5.511, -4.677, 14.899], [-2.139, -2.129, 15.051], [-4.262, -6.379, 16.15], [-9.85, -2.54, 16.177], [-7.17, -5.971, 16.182], [-0.44, -0.814, 16.245], [-3.835, -3.443, 16.248], [-6.385, -0.006, 16.192], [-10.259, -5.462, 16.23], [-6.756, -3.048, 16.231], [-3.378, -0.461, 16.257], [-9.39, 0.452, 16.252], [-8.51, -4.256, 17.84], [-5.112, -1.708, 17.866], [-7.656, 1.7, 17.867], [-11.062, -0.872, 17.88], [-5.952, -7.635, 17.884], [-4.694, 1.285, 17.86], [-8.078, -1.295, 17.853], [-11.475, -3.811, 17.958], [-5.542, -4.699, 17.956], [-2.132, -2.129, 17.978], [-5.948, 2.969, 19.489], [-7.254, -5.957, 19.491], [-4.262, -6.375, 19.508], [-9.764, -2.548, 19.486], [-6.388, -0.005, 19.434], [-3.415, -0.412, 19.476], [-8.926, 3.401, 19.507], [-6.821, -2.979, 19.474], [-3.834, -3.412, 19.498], [-9.348, 0.398, 19.48], [-4.698, 1.257, 21.071], [-1.718, 0.845, 21.084], [-11.46, -3.818, 21.09], [-8.506, -4.242, 21.091], [-5.106, -1.698, 21.05], [-2.125, -2.138, 21.08], [-7.657, 1.683, 21.074], [-5.553, -4.674, 21.085], [-11.055, -0.859, 21.09], [-8.078, -1.274, 21.062]]}}], "notes_on_the_results": {"notes": ["in cells 2, 3 and 4 the two interfaces together are rich in the semiconductor's anions, as the search could choose among a face's endings and add atoms; a real contact with fewer to draw on could have another barrier", "at electron barriers under 0.10 eV the Fermi level is inside r²SCAN's own conduction band, whose electrons may hold the barrier up", "in 2 of its 4 cells the two crystals have mixed, so the interface isn't abrupt: the barrier there is that of the mixed layer found, and not of the contact's own crystal and face, and the interface energy includes the heat of that reaction, as far as this thin cell and short search let it go", "the search could add or remove atoms at the chemical potentials given, as if from a reservoir, and the interface energy includes what that gained; had the two crystals been their only source, with pure elements left over or the alloy's proportions shifted, the same cells would give 0.20 J/m², or less if those elements reacted in turn", "along (001) this ordered alloy is a stack of pure planes, and the search tried only three of each face's four endings, so which parent compound's layer meets the contact, and a surplus of up to a plane, may come from that limit or from only a slight preference"]}, "run_times": ["structure search with the learned potential PET-MAD, 4 runs (71 to 180 atoms): 348 to 1,123 s each on 16 vCPUs (AMD EPYC).", "r²SCAN relaxation in our DFT code, 4 runs (71 to 180 atoms): 39 to 436 s each on 16 vCPUs (AMD EPYC).", "r²SCAN single point in our DFT code (71 atoms): 160 s on 16 vCPUs (AMD EPYC).", "r²SCAN single point in our DFT code (111 atoms): 239 s on 16 vCPUs (AMD EPYC).", "r²SCAN single point in our DFT code, 2 runs (173 to 180 atoms): 380 to 403 s each on 60 vCPUs (Intel Xeon)."]}